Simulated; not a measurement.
{"formula": "Ca2Bi2O2Se3", "space_group": "C2/m", "property": "Seebeck coefficient against doping and temperature", "of": {"carriers": "holes"}, "method": {"name": "Boltzmann equation at a constant relaxation time, on HSE06's bands with spin–orbit coupling, as our own script fitted them to its levels and r²SCAN's", "program": "The DFT code and BoltzTraP2 26.3.1", "known_error": "In our tests on 16 doped crystals with gaps under 1 eV in r²SCAN, it missed 66 measured coefficients by 20 μV/K in the median, and nine in ten by under 70."}, "notes": ["BoltzTraP2 interpolated the bands from 546 k-points that symmetry leaves distinct, and misses further points near the edges by about 1 meV.", "Each mass is that of one parabolic band with as many holes and the same conductivity or Seebeck coefficient. Those are of the holes alone, and count the undoped crystal's own among them.", "The values without an axis are for grains of all orientations side by side. In so low a symmetry the axes are the conductivity's principal ones, which are found anew at each doping and temperature.", "While one sign of carrier conducts, the coefficient depends on how the relaxation time changes with energy, and not on its length. The second set of values has scattering in proportion to the density of states, which in doped crystals missed measurements by more, nearly always falling short, and sometimes had the wrong sign.", "Doping only moves the Fermi level in the static crystal's bands, which is crude at 10²¹ per cm³. Phonon drag and polarons are left out, and whether the crystal can be so doped or so heated isn't calculated.", "The remaining notes are on the crystal's structure and ground state.", "Without spin–orbit coupling, the gap in r²SCAN of a compound of Pb, Bi or Po can be far wider than the real one, as it is in PbTe and Bi₂Te₃.", "With spin–orbit coupling a gap in r²SCAN is usually too narrow, so it needn't be nearer the real one than the gap without."], "caution": "Some of these results are doubtful; see the notes after them.", "structure": {"cell": {"a": 13.262, "b": 4.004, "c": 9.269, "beta": 122.46}, "sites": [["Ca", "4i", 0.1184, 0, 0.4036], ["Bi", "4i", 0.3062, 0, 0.8638], ["O", "4i", 0.3125, 0, 0.641], ["Se", "2a", 0, 0, 0], ["Se", "4i", 0.3776, 0, 0.2923]], "relaxed_in": "r²SCAN", "starting_structure": "a calculated one, made by putting other elements into a structure from the Materials Project or the Crystallography Open Database and relaxing it with the learned potential PET-OMat"}, "values": {"net_doping_per_cm3": [1e+18, 1e+19, 1e+20, 1e+21], "seebeck_coefficient_microvolt_per_K": {"300 K": [375, 189, 77, 28], "600 K": [490, 297, 148, 53], "900 K": [534, 374, 202, 75]}, "seebeck_coefficient_with_scattering_by_density_of_states_microvolt_per_K": {"300 K": [320, 139, 17, 6], "600 K": [410, 217, 62, 17], "900 K": [462, 275, 105, 28]}, "seebeck_coefficient_by_axis_microvolt_per_K": {"best conducting": {"300 K": [372, 185, 72, 27], "600 K": [482, 290, 140, 52], "900 K": [537, 366, 195, 74]}, "second": {"300 K": [384, 198, 85, 29], "600 K": [505, 313, 159, 55], "900 K": [523, 390, 214, 77]}, "third": {"300 K": [373, 187, 78, 30], "600 K": [488, 296, 149, 54], "900 K": [558, 376, 204, 74]}}, "conductivity_over_relaxation_time_1e18_per_ohm_m_s": {"300 K": [0.09, 0.88, 7.9, 61], "600 K": [0.083, 0.83, 7.7, 60], "900 K": [0.082, 0.77, 7.3, 57]}, "conductivity_over_relaxation_time_by_axis_1e18_per_ohm_m_s": {"best conducting": {"300 K": [0.17, 1.7, 14, 97], "600 K": [0.15, 1.5, 13, 94], "900 K": [0.14, 1.3, 12, 91]}, "second": {"300 K": [0.075, 0.75, 7.7, 70], "600 K": [0.076, 0.76, 7.8, 68], "900 K": [0.082, 0.76, 7.6, 65]}, "third": {"300 K": [0.025, 0.24, 2.1, 17], "600 K": [0.023, 0.22, 2.1, 17], "900 K": [0.022, 0.21, 2.0, 16]}}, "undoped_seebeck_coefficient_microvolt_per_K": {"600 K": 138, "900 K": 140}, "undoped_seebeck_coefficient_with_scattering_by_density_of_states_microvolt_per_K": {"600 K": 693, "900 K": 491}, "undoped_seebeck_coefficient_by_axis_microvolt_per_K": {"best conducting": {"600 K": 372, "900 K": 282}, "second": {"600 K": -221, "900 K": -84}, "third": {"600 K": 675, "900 K": 508}}, "undoped_conductivity_over_relaxation_time_1e18_per_ohm_m_s": {"600 K": 0.00051, "900 K": 0.024}, "undoped_conductivity_over_relaxation_time_by_axis_1e18_per_ohm_m_s": {"best conducting": {"600 K": 0.00077, "900 K": 0.037}, "second": {"600 K": 0.00065, "900 K": 0.031}, "third": {"600 K": 9.7e-05, "900 K": 0.0049}}, "undoped_carriers_of_each_sign_per_cm3": {"600 K": 3700000000000000.0, "900 K": 2e+17}, "fermi_level_below_the_valence_band_top_eV": {"300 K": [-0.05, 0.02, 0.17, 0.47], "600 K": [-0.16, -0.03, 0.14, 0.46], "900 K": [-0.29, -0.11, 0.1, 0.45]}, "conductivity_mass_in_electron_masses": {"300 K": [0.31, 0.32, 0.36, 0.46], "600 K": [0.34, 0.34, 0.37, 0.47], "900 K": [0.36, 0.37, 0.38, 0.49]}, "seebeck_mass_in_electron_masses": {"300 K": [0.4, 0.4, 0.57, 0.92], "600 K": [0.48, 0.5, 0.64, 0.9], "900 K": [0.6, 0.61, 0.7, 0.86]}, "highest_power_factor_over_relaxation_time_1e10_W_per_m_K2_s": {"300 K": 6.6, "600 K": 22, "900 K": 40}, "doping_at_that_power_factor_per_cm3": {"300 K": 3e+20, "600 K": 4e+20, "900 K": 4e+20}, "seebeck_coefficient_at_that_power_factor_microvolt_per_K": {"300 K": 57, "600 K": 93, "900 K": 122}, "with_a_coefficient_of_at_least_100_microvolt_per_K": {"highest_power_factor_over_relaxation_time_1e10_W_per_m_K2_s": {"300 K": 3.6, "600 K": 22}, "doping_at_that_power_factor_per_cm3": {"300 K": 4e+19, "600 K": 3e+20}, "seebeck_coefficient_at_that_power_factor_microvolt_per_K": {"300 K": 100, "600 K": 101}}, "gap_of_these_bands_eV": 0.97}, "ground_state": {"method": "r²SCAN", "program": "dft", "energy_above_hull_meV_per_atom": 17, "magnetic_order": "none"}, "notes_on_the_results": {"notes": ["The bands are r²SCAN's, corrected by a fit to HSE06's own levels at 41 k-points. Near the edges the fit misses a point that is left out of it by about 2 meV, on average.", "The bands have a gap of 0.97 eV, against a gap of 0.79 eV in r²SCAN with spin–orbit coupling. HSE06 was made self-consistent on a thin k-mesh, which can widen a narrow gap by about 0.05 eV.", "Within 0.3 eV of their top, the valence bands have maxima at the zone-boundary point k = (1, 0, 0) (one valley) and at a point near k = (0, 0.23, 0.5) (2 valleys, 0.18 eV lower). Here k is in the reciprocal axes of the conventional cell. Valleys with a barrier of under 15 meV between them count as one.", "The undoped crystal's own electrons and holes change the coefficient by 10 μV/K or more up to 10¹⁸ per cm³ at 900 K, and the second set's often at heavier doping and lower temperature too. Those values hang on the gap, and on giving electrons and holes the same relaxation time.", "The undoped values hang on the gap, and the coefficient above all on the assumption that electrons and holes have the same relaxation time. At 600 K they hold only for a perfect crystal, since a real one's defects can outnumber so few carriers. At 300 K the gap is too wide for the sums to give them.", "The highest power factor is sought among the dopings of 10¹⁷ to 10²¹ per cm³ that give the coefficient the carriers' own sign, and leave the Fermi level within 0.5 eV of the gap. At 300 and 600 K its coefficient is under 100 μV/K in size, so the carriers' own conduction of heat would leave a poor thermoelectric."]}, "run_times": {"this_property": ["r²SCAN+SOC single point with band energies, 6 runs (9 atoms, 48 k-points): from 10 s (bands at 11 k-points) to 35 s (bands at 128 k-points) on 16 vCPUs (AMD EPYC), summing to 2.3 min.", "Gaussian-process model of a hybrid's correction to the bands, 3 runs: 1 to 2 s each on 4 vCPUs (AMD EPYC), summing to 5 s.", "HSE06+SOC single point with band energies, 2 runs (9 atoms, 24 k-points, light settings): 67 s (bands at 18 k-points) and 70 s (bands at 12 k-points) on 16 vCPUs (AMD EPYC).", "BoltzTraP2, band interpolation and Boltzmann transport (9 atoms, 4 bands, 546 irreducible k-points): 6 s on 4 vCPUs (AMD EPYC).", "BoltzTraP2, band interpolation and search for valleys (9 atoms, 4 bands, 546 irreducible k-points): 4 s on 4 vCPUs (AMD EPYC).", "Together these used 74 vCPU-minutes."]}}